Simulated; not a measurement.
{"formula": "ScHf2N2", "space_group": "Immm", "property": "orbital make-up of the electronic states", "method": {"name": "r²SCAN, with Löwdin's projections of the states", "program": "our DFT code", "known_error": "In our tests on 61 crystals, our DFT code and VASP agreed within 0.05 eV on a centre and 1 point on a share nine times in ten, but another choice of orbitals often changes a share by 10 to 60% of itself, and typically moves a centre by 0.1 eV, or by 0.3 for an early metal's d and 0.7 for a metal's p."}, "notes": ["Our DFT code projects the states on free atoms' orbitals, made orthogonal by Löwdin's method, and our own script averages over energy, so counts and shares are approximate.", "A shell's centre is the mean energy of the middle 80% of its filled states, over all its element's atoms, and its marks are the means around their 10% and 90% points. Its count includes its share of the bonds, so a formally empty shell has one too.", "What a shell has below the lowest energy that is counted, as in the 2s bands of N, O and F, is left out, so its count can be short.", "Energies are from the Fermi level, and states are counted down to −12 eV. A shell may have gaps between its marks, so its centre is a mean and needn't be a level. Weight in a distant band can pull a mark far out, and the centre too.", "Densities of states are of both spins, and are converged to about 5%, except beside narrow peaks and in dips. Those at the Fermi level are averaged over about 0.1 eV, so beside a steep edge they take in its tail.", "The rest of the states lies in shells that aren't named, such as most elements' outer s, or in no orbital, as between the atoms. Most metals' empty p shells aren't projected on, so their neighbours' counts and shares take in part of that weight.", "The d shell of Sc is wide enough to take in part of the neighbours' states, so its weight in the filled states and at the Fermi level can be too high.", "These states are calculated without spin–orbit coupling, which would split Hf 5d."], "structure": {"cell": {"a": 3.246, "b": 4.443, "c": 9.736}, "sites": [["Sc", "2a", 0, 0, 0], ["Hf", "4i", 0, 0, 0.3205], ["N", "4j", 0.5, 0, 0.1667]], "relaxed_in": "r²SCAN", "starting_structure": "a calculated one from the Alexandria database"}, "values": {"filled_shells": {"Sc 3d": {"electrons_per_atom": 1.8, "centre_eV": -2.23, "lower_mark_eV": -5.7, "upper_mark_eV": -0.2}, "Hf 5d": {"electrons_per_atom": 2.6, "centre_eV": -3.11, "lower_mark_eV": -6.3, "upper_mark_eV": -0.4}, "N 2p": {"electrons_per_atom": 4.1, "centre_eV": -5.15, "lower_mark_eV": -6.6, "upper_mark_eV": -3.9}}, "states_at_the_fermi_level_per_eV_per_atom": 0.46, "mean_states_per_eV_per_atom_in_ranges_from_the_fermi_level": {"−1.5 to 0 eV": 0.41, "−0.3 to 0 eV": 0.5, "0 to 0.3 eV": 0.4, "0 to 1.5 eV": 0.41}, "shares_at_the_fermi_level_percent": {"Hf 5d": 59, "Sc 3d": 28, "N 2p": 7, "the rest": 5}, "states_at_the_fermi_level_per_eV_per_atom_of_its_element": {"Sc 3d": 0.65, "Hf 5d": 0.68, "N 2p": 0.085}}, "ground_state": {"method": "r²SCAN", "program": "our DFT code", "energy_above_hull_meV_per_atom": 128, "magnetic_order": "none"}, "notes_on_the_results": {"notes": ["Within 1.5 eV of the Fermi level the density of states, per eV and atom and averaged over about 0.1 eV, is highest (0.58) at +1.15 eV. It stays above half of that from −2.12 to +1.33 eV, which reaches beyond those 1.5 eV. Within 1.5 eV of the Fermi level it is lowest (0.27) at +1.40 eV."]}, "run_times": {"this_property": ["Our DFT code, r²SCAN single point with density of states (5 atoms, 12×12×12 k-mesh, 21×21×21 k-mesh for the density of states): 22 s on 16 vCPUs (AMD EPYC)."]}}